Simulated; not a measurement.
{"material": "amorphous Fe₆₈W₁₂Hf₁₁P₉", "nominal_atomic_percent": {"Fe": 68.0, "Hf": 11.0, "P": 9.0, "W": 12.0}, "how_its_cells_were_made": "The learned potential PET-OMat-S 1.0 cooled 4 melts of about 100 atoms (starting temperature 2100 to 2500 K) at 23 to 28 K/ps, with its pressure corrected to DFT's, to 45% of their starting temperature, and then to 300 K in a few ps. VASP, in r²SCAN at one k-point, with collinear spin from a ferromagnetic start, then relaxed each glass's atoms and volume at 0 K. So fast a quench leaves more disorder than a real glass has, and the composition may really crystallise or unmix.", "cell": "Number 1 of 4. One cell's values scatter about the glass's.", "atoms_in_the_cell": {"Fe": 67, "Hf": 11, "P": 8, "W": 12}, "structure": {"method": "A learned potential's quench, relaxed in r²SCAN by VASP.", "cubic_cell_side_angstrom": 10.954, "positions_angstrom": {"Fe": [[2.43, 9.95, 1.97], [1.1, 1.82, 9.51], [7.1, 6.84, 8.55], [1.32, 9.8, 6.16], [3.98, 2.0, 6.06], [3.62, 0.39, 9.75], [5.8, 9.51, 9.02], [6.05, 0.73, 6.1], [6.43, 8.25, 2.16], [7.66, 10.37, 7.13], [4.98, 7.94, 4.3], [9.92, 3.22, 8.42], [6.22, 3.87, 3.23], [3.43, 5.64, 1.19], [5.59, 3.18, 7.59], [2.48, 0.45, 4.07], [1.3, 4.24, 8.98], [5.3, 6.0, 2.83], [0.01, 0.95, 4.71], [8.28, 2.27, 3.38], [4.31, 9.45, 0.17], [7.43, 10.7, 2.04], [1.83, 6.69, 8.51], [9.37, 10.23, 0.34], [6.14, 2.08, 1.66], [7.06, 9.42, 0.14], [5.87, 0.49, 10.92], [2.38, 3.18, 0.12], [3.68, 4.82, 9.67], [3.22, 8.89, 8.84], [2.96, 7.57, 6.37], [1.36, 4.42, 2.08], [3.2, 2.34, 8.39], [4.5, 10.35, 4.93], [7.97, 0.19, 9.46], [10.78, 7.82, 7.09], [8.72, 1.55, 1.09], [0.74, 8.9, 8.82], [0.82, 5.47, 6.34], [2.12, 8.31, 0.2], [5.81, 7.07, 0.03], [6.88, 3.0, 5.39], [2.81, 8.82, 4.09], [7.44, 6.09, 1.89], [10.29, 3.3, 2.85], [0.03, 5.44, 3.88], [3.93, 7.85, 2.04], [5.71, 0.97, 8.45], [7.88, 5.23, 10.43], [8.27, 7.44, 0.07], [8.53, 0.82, 5.26], [7.97, 7.9, 6.54], [3.8, 3.64, 2.35], [9.4, 6.17, 5.85], [4.61, 6.85, 8.28], [7.95, 4.52, 7.51], [4.47, 1.81, 3.74], [7.28, 7.18, 4.33], [9.7, 9.5, 5.47], [1.49, 10.53, 10.65], [8.09, 3.79, 1.47], [9.52, 10.91, 3.08], [4.74, 2.62, 10.27], [1.71, 1.27, 6.45], [1.24, 7.41, 2.32], [0.61, 9.77, 3.74], [7.86, 1.93, 7.35]], "Hf": [[7.49, 2.72, 9.9], [0.63, 1.33, 1.66], [10.0, 5.9, 8.94], [9.76, 3.29, 5.68], [8.92, 8.85, 8.8], [2.93, 5.99, 3.99], [9.28, 8.1, 2.8], [10.23, 0.5, 7.5], [6.0, 5.72, 5.94], [1.79, 3.12, 4.37], [3.25, 4.71, 7.0]], "P": [[3.6, 7.04, 10.31], [0.96, 3.22, 7.08], [1.74, 10.85, 8.35], [6.52, 0.96, 3.84], [5.95, 4.94, 9.03], [9.95, 1.3, 10.13], [4.41, 3.92, 4.76], [0.22, 9.63, 1.58]], "W": [[0.64, 7.57, 4.9], [10.71, 7.92, 10.91], [3.58, 1.19, 1.29], [1.3, 5.74, 10.91], [8.44, 5.0, 3.81], [5.54, 8.6, 6.67], [10.42, 3.59, 0.05], [9.97, 5.7, 1.43], [3.86, 10.69, 7.19], [5.71, 4.49, 0.68], [7.13, 9.63, 4.53], [4.95, 10.35, 2.53]]}}, "density": {"method": "The volume that VASP's r²SCAN gave after the learned potential's quench.", "known_error": "Against 31 measured amorphous metals it was 3% high on average, and its root-mean-square error in a change was 9%.", "g_per_cm3": 10.3}}